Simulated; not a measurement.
{"formula": "TeO2", "space_group": "Pbca", "property": "self-trapping of a carrier as a small polaron", "of": {"carrier": "hole"}, "method": {"name": "r²SCAN+rVV10 supercell at one k-point, searched from several distortions in PBEsol, with the carrier's self-interaction avoided by taking its energy from an orbital of the distorted, neutral cell and its forces from a run with a twentieth of it, and corrected for the cell's size", "program": "VASP 6.6.1, with our DFT code for the permittivities, and pydefect 0.10.1 for the correction", "known_error": "In 34 cases in oxides and halides, of which only three were free holes, it agreed with measurement on whether a carrier traps itself."}, "notes": ["The supercell has 96 atoms, and its images lie 11.2 Å apart. In that cell, at one mean-value k-point, away from Γ, VASP relaxed five starting distortions with PBEsol, and then with r²SCAN+rVV10 the lowest that stayed localised. In r²SCAN+rVV10, at that k-point, the undistorted cell's highest filled orbital is 64% on O and 36% on Te, counting only what lies within spheres about the atoms. The hole's level is the energy of the highest filled orbital of the distorted, neutral cell.", "The values leave out spin–orbit coupling.", "The remaining notes are on the crystal's structure and ground state.", "A real form can lie above another if it is made at high pressure or temperature. DFT can also misrank two forms, as r²SCAN puts rutile above anatase, and hcp Co above bcc.", "The gap in r²SCAN+rVV10 is typically 20 to 30% too narrow, by our tests."], "caution": "Some of these results are doubtful; see the notes after them.", "structure": {"cell": {"a": 5.359, "b": 5.61, "c": 12.159}, "sites": [["Te", "8c", 0.0205, 0.123, 0.1177], ["O", "8c", 0.139, 0.1697, 0.9715], ["O", "8c", 0.2137, 0.0808, 0.6666]], "relaxed_in": "r²SCAN+rVV10", "starting_structure": "a measured one from the Crystallography Open Database"}, "values": {"trapping_energy_eV": null}, "ground_state": {"method": "r²SCAN+rVV10", "program": "our DFT code", "energy_above_hull_meV_per_atom": 7, "magnetic_order": "none"}, "notes_on_the_results": {"notes": ["The numbers below aren't settled, and the hole may not be trapped at all, since it is spread over many atoms, and bound only by the correction for the cell's size.", "The hole may trap itself, but gains only 0.13 eV over a free one at the valence-band top, which is within this method's error. Its level lies 0.69 eV above that edge, and the distortion costs 0.56 eV of that.", "16% of its orbital is on one Te, with 25% in all on three O and 14% in all on two more Te nearby. The first Te's 4 bonds to O, of 1.91 to 2.15 Å, change by between −0.07 and +0.01 Å.", "These energies already include pydefect's correction for the cell's small size, mostly for the ions' polarisation beyond it. It lowers the hole's energy by 0.24 eV and deepens its level by 0.47 eV, but those parts depend on the supercell, and only the totals belong to the crystal. The correction uses a high-frequency permittivity of 4.2 to 5.6 by axis, and a static permittivity of 8 to 23 by axis.", "Hopping barrier: not settled, since at a hop's midpoint the carrier spreads too far for this cell to show whether it is still bound.", "The remaining notes are on the crystal's structure and ground state.", "The crystal lies 7 meV per atom above another structure of this formula, a measured one (COD 1530871) in space group P4_32_12, whose strongest bonds, judged by their lengths, form a three-dimensional network."]}, "run_times": {"this_property": ["Our DFT code, r²SCAN single point, 2 runs (24 atoms): 9 s (24 k-points) and 24 s (100 k-points) on 4 vCPUs (AMD EPYC).", "Our DFT code, r²SCAN single point with band energies (24 atoms, 24 k-points, bands at 70 k-points): 13 s on 16 vCPUs (AMD EPYC).", "Our DFT code, r²SCAN single point with band energies (24 atoms, 24 k-points, bands at 12 k-points): 12 s on 4 vCPUs (AMD EPYC).", "Our DFT code, r²SCAN DFPT Γ-point phonons, permittivity and Born charges with their ground state (24 atoms, 48 k-points, further k-points of its own for the field's response): 84 s on 16 vCPUs (AMD EPYC).", "pydefect, finite-size charge corrections, 7 runs: 4 to 12 s each on 4 vCPUs (AMD EPYC), summing to 53 s."]}}